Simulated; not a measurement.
{"formula": "C10H16N2O4", "space_group": "P2_1", "property": "orbital make-up of the electronic states", "method": {"name": "r²SCAN+rVV10, with Löwdin's projections of the states", "program": "our DFT code", "known_error": "In our tests on 61 crystals, our DFT code and VASP agreed within 0.05 eV on a centre and 1 point on a share nine times in ten, but another choice of orbitals often changes a share by 10 to 60% of itself, and typically moves a centre by 0.1 eV, or by 0.3 for an early metal's d and 0.7 for a metal's p."}, "notes": ["Our DFT code projects the states on free atoms' orbitals, made orthogonal by Löwdin's method, and our own script averages over energy, so counts and shares are approximate.", "A shell's centre is the mean energy of the middle 80% of its filled states, over all its element's atoms, and its marks are the means around their 10% and 90% points. Its count includes its share of the bonds, so a formally empty shell has one too.", "What a shell has below the lowest energy that is counted, as in the 2s bands of N, O and F, is left out, so its count can be short.", "Energies are from the valence-band top, and states are counted down to −12 eV. A shell may have gaps between its marks, so its centre is a mean and needn't be a level. Weight in a distant band can pull a mark far out, and the centre too.", "The shares of the highest filled and the lowest empty state are means over any states that are degenerate with them. Those within 0.3 eV can differ, since a flatter band nearby can outweigh that state.", "The rest of the states lies in shells that aren't named, such as most elements' outer s, or in no orbital, as between the atoms.", "The remaining notes are on the crystal's structure and ground state.", "In a crystal of molecules, the gap in r²SCAN+rVV10 was typically 35 to 45% narrower than by G₀W₀ in our tests."], "structure": {"cell": {"a": 5.451, "b": 6.715, "c": 15.384, "beta": 96.41}, "sites": [["C", "2a", 0.0246, 0, 0.4413], ["C", "2a", 0.0412, 0.3001, 0.1604], ["C", "2a", 0.0578, 0.3841, 0.0788], ["C", "2a", 0.0671, 0.4153, 0.7189], ["C", "2a", 0.1386, 0.8685, 0.9868], ["C", "2a", 0.1723, 0.7003, 0.8223], ["C", "2a", 0.1945, 0.256, 0.7774], ["C", "2a", 0.1885, 0.62, 0.7313], ["C", "2a", 0.3504, 0.7661, 0.9704], ["C", "2a", 0.3669, 0.682, 0.8885], ["H", "2a", 0.03, 0.721, 0.3828], ["H", "2a", 0.0596, 0.9266, 0.5043], ["H", "2a", 0.1143, 0.6153, 0.5552], ["H", "2a", 0.0857, 0.7242, 0.6862], ["H", "2a", 0.12, 0.1092, 0.7598], ["H", "2a", 0.1284, 0.9288, 0.2717], ["H", "2a", 0.1663, 0.2842, 0.8454], ["H", "2a", 0.1255, 0.9371, 0.0499], ["H", "2a", 0.193, 0.3158, 0.2119], ["H", "2a", 0.1959, 0.0629, 0.4234], ["H", "2a", 0.2228, 0.4641, 0.0666], ["H", "2a", 0.2511, 0.3152, 0.6145], ["H", "2a", 0.3928, 0.255, 0.7721], ["H", "2a", 0.4668, 0.7262, 0.6802], ["H", "2a", 0.5047, 0.7519, 0.0211], ["H", "2a", 0.4663, 0.1061, 0.125], ["O", "2a", 0.2168, 0.4898, 0.3726], ["O", "2a", 0.3858, 0.9574, 0.6259], ["O", "2a", 0.434, 0.6015, 0.7097], ["O", "2a", 0.4614, 0.7277, 0.4235], ["N", "2a", 0.0718, 0.3515, 0.6253], ["N", "2a", 0.431, 0.5573, 0.3903]], "relaxed_in": "r²SCAN+rVV10", "starting_structure": "a measured one from the Crystallography Open Database"}, "values": {"filled_shells": {"C 2p": {"electrons_per_atom": 2.9, "centre_eV": -4.35, "lower_mark_eV": -8.6, "upper_mark_eV": -0.7}, "H 1s": {"electrons_per_atom": 0.6, "centre_eV": -5.29, "lower_mark_eV": -9.9, "upper_mark_eV": -2.6}, "O 2p": {"electrons_per_atom": 4.6, "centre_eV": -3.28, "lower_mark_eV": -8.3, "upper_mark_eV": -0.6}, "N 2p": {"electrons_per_atom": 2.6, "centre_eV": -7.39, "lower_mark_eV": -9.4, "upper_mark_eV": -3.9}}, "shares_within_0.3_eV_of_the_valence_band_top_percent": {"C 2p": 88, "O 2p": 9, "H 1s": 2, "the rest": 1}, "shares_within_0.3_eV_of_the_conduction_band_bottom_percent": {"O 2p": 55, "N 2p": 37, "H 1s": 2, "C 2p": 1, "the rest": 5}, "shares_of_the_highest_filled_state_percent": {"C 2p": 94, "O 2p": 4, "H 1s": 2, "the rest": 1}, "shares_of_the_lowest_empty_state_percent": {"O 2p": 53, "N 2p": 36, "H 1s": 3, "C 2p": 1, "the rest": 7}}, "ground_state": {"method": "r²SCAN+rVV10", "program": "our DFT code", "energy_above_hull_meV_per_atom": 271, "magnetic_order": "none"}, "notes_on_the_results": {"notes": ["The remaining notes are on the crystal's structure and ground state.", "Its volume ends 5% smaller than in the measured structure from which it began. The calculation leaves out thermal and zero-point expansion."]}, "run_times": {"this_property": ["Our DFT code, r²SCAN+rVV10 single point with density of states (64 atoms, 60 k-points, 360-point k-mesh for the density of states): 3.0 min on 16 vCPUs (AMD EPYC)."]}}